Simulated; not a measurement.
{"formula": "Ca3ZnO4", "space_group": "Pmn2_1", "property": "band gap under pressure", "method": {"name": "r²SCAN, from cells of slightly less and more volume with the shape and atoms relaxed, at 0 K", "program": "dft", "known_error": "In our tests of r²SCAN on nine mostly stiff crystals without moments, the gap's dE/d ln V was on average 1.0 eV from the measured one and its dE/dP 7 meV per GPa, though a soft crystal's error per GPa can be many times that."}, "notes": ["The remaining notes are on the crystal's structure and ground state.", "The gap in r²SCAN is typically 20 to 30% too narrow, by our tests."], "caution": "The crystal's structure or ground state is in some doubt; see the notes after the results.", "structure": {"cell": {"a": 7.629, "b": 6.614, "c": 4.788}, "sites": [["Ca", "2a", 0, 0.145, 0], ["Ca", "4b", 0.2483, 0.3285, 0.5002], ["Zn", "2a", 0, 0.8238, 0.4704], ["O", "2a", 0, 0.1318, 0.5076], ["O", "2a", 0, 0.819, 0.0384], ["O", "4b", 0.2354, 0.6782, 0.5083]], "relaxed_in": "r²SCAN", "starting_structure": "a calculated one from the Alexandria database"}, "values": {"gap_slope_with_pressure_meV_per_GPa": 17.5, "gap_slope_with_log_volume_eV": -1.66, "least_direct_gap_slope_with_log_volume_eV": -4.0, "hydrostatic_bulk_modulus_GPa": 94.7}, "ground_state": {"method": "r²SCAN", "program": "dft", "energy_above_hull_meV_per_atom": 122, "band_gap_eV": 2.93, "magnetic_order": "none"}, "notes_on_the_results": {"notes": ["With 2% less and more volume (steps of 0.02 in ln V), and the shape and atoms relaxed, the pressure changes by +1.98 and −1.81 GPa, which is a bulk modulus of 94.7 GPa. Each 1% of volume changes a by 0.29%, b by 0.28% and c by 0.43%.", "The r²SCAN gap changes by +33 meV when squeezed and by −33 meV when stretched, so dE/d ln V is −1.66 eV and dE/dP is 17.5 meV per GPa.", "The least direct gap changes by +81 meV when squeezed and by −79 meV when stretched, so its dE/d ln V is −4.00 eV and its dE/dP is 42.2 meV per GPa.", "The remaining notes are on the crystal's structure and ground state.", "Another structure of this formula, one built by analogy with a form of Ca₃CdO₄, in space group Cmmm, lies 36 meV per atom below the crystal."]}, "run_times": {"this_property": ["r²SCAN relaxation in a fixed cell, 8 runs (16 atoms, 160 k-points): from 12 s (1 step) to 27 s (5 steps) on 16 vCPUs (AMD EPYC), summing to 2.4 min.", "r²SCAN single point with band energies, 3 runs (16 atoms, 54 k-points, bands at 41 k-points): 27 to 30 s each on 4 vCPUs (AMD EPYC), summing to 84 s.", "Together these used 44 vCPU-minutes."]}}